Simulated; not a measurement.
{"formula": "BaSrSiSe4", "space_group": "P2_1/m", "property": "refractive index and optical absorption", "method": {"name": "r²SCAN+rVV10 by independent particles, moved to HSE06's gap, without excitons, local fields, phonons or spin–orbit coupling", "program": "dft", "known_error": "In our tests on 54 crystals with direct gaps over 1.2 eV, it missed the refractive index measured below the gap by 3% on average, while Abbe numbers were about a quarter too high, and absorption near the edge was often only half the measured."}, "notes": ["The onsets share the error of HSE06's gap. In our tests on 150 semiconductors to which it gave 1 to 4 eV, HSE06 missed the measured gap by 0.3 eV on average, and was up to about 1 eV too narrow in ionic ones.", "The remaining notes are on the crystal's structure and ground state.", "The gap in r²SCAN+rVV10 is typically 20 to 30% too narrow, by our tests."], "caution": "Some of these results are doubtful; see the notes after them.", "values": {"refractive_index_at_long_wavelengths": 2.32, "electronic_permittivity": 5.38, "refractive_index_at_589_nm": 2.44, "refractive_index_at_589_nm_by_polarisation": {"perpendicular to the bc plane": 2.41, "along b": 2.43, "along c": 2.47}, "birefringence_at_long_wavelengths": 0.049, "birefringence_at_589_nm": 0.057, "abbe_number": 15, "onset_of_direct_absorption_at_1_per_μm_eV": 3.27, "onset_above_band_gap_eV": 0.19, "onset_of_direct_absorption_at_10_per_μm_eV": 4.0, "direct_absorption_at_589_nm_per_μm": 0, "efficiency_of_an_ideal_solar_cell_0.5_μm_thick_by_direct_absorption_percent": 2.5}, "structure": {"cell": {"a": 6.883, "b": 6.969, "c": 8.866, "beta": 108.6}, "sites": [["Ba", "2e", 0.2097, 0.25, 0.0447], ["Sr", "2e", 0.2775, 0.25, 0.5715], ["Si", "2e", 0.789, 0.25, 0.2159], ["Se", "2e", 0.5838, 0.25, 0.3724], ["Se", "2e", 0.6375, 0.25, 0.9456], ["Se", "4f", -0.0025, 0.0045, 0.7187]], "relaxed_in": "r²SCAN+rVV10", "starting_structure": "a calculated one, made by putting other elements into a structure from the Materials Project or the Crystallography Open Database and relaxing it with the learned potential PET-OMat"}, "ground_state": {"method": "r²SCAN+rVV10", "program": "dft", "energy_above_hull_meV_per_atom": 29, "magnetic_order": "none"}, "notes_on_the_results": {"notes": ["Every transition is moved up by 0.48 eV, which makes the least direct gap 3.08 eV, as in HSE06. That is also its band gap.", "The transition across r²SCAN+rVV10's least direct gap, at Γ, is allowed: its Kane energy 2|p|²/m is 1.24 eV, as a mean over polarisations.", "Some polarisation reaches 1 per μm at 3.10 eV, and at 3.68 eV all of them do, a spread of 0.58 eV. The first polarisation lies along b and the last at 35° from c, 90° apart.", "Up to 10 eV, the mean ε₂, smoothed by 0.1 eV, has a peak of 9.4 at 7.3 eV.", "Sunlight (AM1.5G) offers 1.5 mA/cm² above the band gap of 3.08 eV, of which a film 500 nm thick on a mirror, with no reflection at its front, absorbs 1.0. With only the radiative loss of a perfect absorber with that gap, a film's efficiency would be 2.5%.", "Spin–orbit coupling, which is left out, narrows the band gap by 0.06 eV, and may move the onsets by as much.", "The remaining notes are on the crystal's structure and ground state.", "The crystal lies 29 meV per atom above another structure of this formula, one from Alexandria in space group P2_1/m too but with its atoms arranged differently."]}, "run_times": {"this_property": ["HSE06 single point with band energies (14 atoms, 24 k-points, bands at 5 k-points): 25 s on 16 vCPUs (Intel Xeon).", "r²SCAN+rVV10 single point with independent-particle optics (14 atoms, 48 k-points, 24-point k-mesh for the optics, 180 bands, k·p interpolation between the k-points): 2.0 min on 4 vCPUs (AMD EPYC).", "r²SCAN+rVV10 single point with independent-particle optics (14 atoms, 48 k-points, 1 k-point for the optics, 51 empty bands): 58 s on 4 vCPUs (AMD EPYC).", "Together these used 19 vCPU-minutes."]}}